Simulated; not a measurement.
{"formula": "TiNiPdIn", "space_group": "F-43m", "property": "optical response and colour of a metal", "method": {"name": "r²SCAN", "program": "dft", "known_error": "In our tests on 21 metals, its reflectance near 633 nm missed the measured one by 4 percentage points in the median, but by 19 to 28 in copper, TiN and AuAl₂, and in an earlier test by 38 in VN."}, "notes": ["The spectrum is that of independent particles, without local fields or spin–orbit coupling. The free electrons' damping isn't calculated, but taken as 0.1 eV. The transitions between bands are smeared by 0.1 eV, and their lifetimes, which would smooth peaks and dips, are left out.", "A reflectance is a flat surface's at normal incidence, and the colour is that of its mirror reflection in daylight. They and ε are means over polarisations. The film is free-standing and has that mean ε, and the sunlight is AM1.5G. The sphere is far smaller than the wavelength, and a value for a range is a mean over photon energy. The dip is the lowest clear local minimum from 390 to 750 nm, and its place is only rough.", "The lowest plasmon is taken as the first energy at which ε₁ rises through zero with an ε₂ under 2, or under 5 if that zero is sharp. The strongest peak of energy loss can lie far higher. Over 8 eV ε₁ often grazes zero, so the plasmon can be many eV wide, and another zero could have counted. Its energy hasn't been tested against measurement."], "values": {"unscreened_plasma_energy_of_free_electrons_eV": 3.9, "lowest_plasmon_eV": 13.34, "interband_onset_eV": null, "reflectance_percent": {"450 nm": 50, "550 nm": 47, "633 nm": 51, "650 nm": 51}, "permittivity_at_633_nm": {"ε1": 5.0, "ε2": 21}, "dip_in_reflectance": {"wavelength_nm": 560, "reflectance_percent": 46}, "interband_ε2": {"0.5 eV": 42, "0.75 eV": 48, "1 eV": 27, "1.25 eV": 16, "1.5 eV": 15, "2 eV": 20, "3 eV": 20, "5 eV": 11}, "colour_CIELAB": {"L*": 75, "a*": 1, "b*": -2, "C*": 2}, "sunlight_absorbed_by_an_opaque_piece_percent": 46, "daylight_through_a_10_nm_film_percent": 23, "absorption_of_a_small_sphere_in_water_um2_per_um3": {"400 to 700 nm": 12, "700 to 1350 nm": 6.7}, "mean_interband_ε2_from_800_to_2500_nm": 29}, "structure": {"cell": {"a": 6.251}, "sites": [["Ti", "4a", 0, 0, 0], ["Ni", "4c", 0.25, 0.25, 0.25], ["Pd", "4d", 0.75, 0.75, 0.75], ["In", "4b", 0.5, 0.5, 0.5]], "relaxed_in": "r²SCAN", "starting_structure": "a calculated one from the Open Quantum Materials Database"}, "ground_state": {"method": "r²SCAN", "program": "dft", "energy_above_hull_meV_per_atom": 72, "magnetic_order": "none"}, "notes_on_the_results": {"notes": ["The mean ε₁ first rises through zero at 1.33 eV, but with an ε₂ of 15 that is too damped to count as a plasmon. The lowest zero that is sharp, or has little loss, is the plasmon at 13.34 eV.", "Up to 8 eV, the mean ε₂ of the transitions between bands has local peaks of 22 at 2.5 eV, 12 at 4.9 eV and 5.7 at 7.2 eV. It is already over 1 at 0.3 eV, the lowest energy that is looked at, so no onset is given. A clear window, in which it stays under 1 just above the plasmon, is looked for only where the plasmon lies under 5 eV.", "Between 0.5 and 5 eV, a small sphere of it in water absorbs with its most prominent peak at 4.24 eV, where its cross-section for each volume is 56 μm² per μm³ and ε is −1.4 + 7.6i. The sphere's plasmon needs ε₁ near −3.5 and a small ε₂."]}, "run_times": {"this_property": ["r²SCAN single point with independent-particle optics (4 atoms, 1,024 k-points, 67 bands, k·p interpolation between the k-points): 30 s on 4 vCPUs (AMD EPYC)."]}}